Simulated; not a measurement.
{"formula": "RbMnSbCl6", "space_group": "P312", "property": "altermagnetism and spin splitting", "method": {"name": "r²SCAN+U+rVV10 (U = 1.7 eV on Mn)", "program": "dft", "known_error": "Its classing of a given order agreed with a second analysis for all 137 antiferromagnets in our tests, so it is as sure as the calculated order and structure."}, "notes": ["These values belong to the calculated collinear order, which may well not be the real one, and another order would have others.", "The values leave out spin–orbit coupling.", "The remaining notes are on the crystal's structure and ground state.", "In our tests on five chlorides and bromides, the gap in r²SCAN with a U was up to 1.5 eV too narrow.", "With spin–orbit coupling a gap in r²SCAN+U+rVV10 is usually too narrow, so it needn't be nearer the real one than the gap without.", "r²SCAN+U+rVV10 can choose the wrong magnetic order, or give one to a crystal that really has none."], "caution": "The crystal's structure or ground state is in some doubt; see the notes after the results.", "values": {"is_altermagnet": false, "largest_spin_moment_within_a_sphere_μB": 4.5}, "structure": {"cell": {"a": 6.77, "c": 7.025}, "sites": [["Rb", "1a", 0, 0, 0], ["Mn", "1d", "1/3", "2/3", 0.5], ["Sb", "1f", "2/3", "1/3", 0.5], ["Cl", "6l", 0.0132, 0.3792, 0.7118]], "relaxed_in": "r²SCAN+U+rVV10 (U = 1.7 eV on Mn)", "starting_structure": "a calculated one from the Alexandria database"}, "ground_state": {"method": "r²SCAN+U+rVV10", "program": "dft", "energy_above_hull_meV_per_atom": 43, "magnetic_order": "antiferromagnetic", "kind_of_order_is_decided_in_this_method": false}, "notes_on_the_results": {"notes": ["In the calculated order, spins are opposed in 2/3 of the Mn–Mn pairs at 6.77 Å and in all at 7.03 Å. The real crystal's pattern can be another.", "It isn't an altermagnet, since a translation takes one spin's atoms to the other's, which makes the two spins' bands the same at every k-point. None of the orders that were searched is one.", "The remaining notes are on the crystal's structure and ground state.", "The magnetic order is undecided, since the lowest states are too close to rank with confidence.", "The gap depends on the order: in r²SCAN+U+rVV10 and on the same k-points, another state, with a net moment of 5.0 μB per formula unit, has a gap that is 0.06 eV narrower."]}}